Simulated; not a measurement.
{"formula": "AgScCr2O8·2H2O", "space_group": "P-1", "property": "surface energy and band edges", "of": {"face": "(0 1 -1)", "termination": "H, with half a plane of Ag at 0.17 Å and OH at 0.87 Å beneath it as cut"}, "method": {"name": "r²SCAN on a slab, with HSE06 for the band edges that are marked so", "program": "dft", "known_error": "In our tests on ten faces, ionisation energies were on average 0.4 eV off in HSE06 and 0.8 in r²SCAN, and up to 1.1 and 1.7 too low (MgO), and seven faces' affinities 0.3 and 0.4 eV off on average, and up to 0.9 and 1.2; the surface energy is untested."}, "notes": ["The cut isn't flat, but goes round some atoms.", "The cut breaks 5.0 Ag–O (2.35 to 2.41 Å) bonds per nm², besides 5.0 Ag–O (2.98 to 2.99 Å) contacts and 5.0 H···O (1.78 Å) hydrogen bonds, for the two new faces together.", "The slab is bare and stoichiometric. A learned potential (PET-OMat) chose its cut and starting positions, from which r²SCAN relaxed it, with its middle held. A reconstruction may have been missed.", "The remaining notes are on the crystal's structure and ground state.", "The gap in r²SCAN is typically 20 to 30% too narrow, by our tests."], "caution": "Some of these results are doubtful; see the notes after them.", "values": {"surface_energy_J_per_m2": 0.27, "ionisation_energy_eV": 6.22, "electron_affinity_eV": 4.52, "ionisation_energy_hse06_eV": 6.98, "electron_affinity_hse06_eV": 4.13, "gap_at_face_eV": 1.7, "tensile_surface_stress_averaged_over_directions_N_per_m": -0.7, "outer_atoms_move_out_from_slab_middle_A": {"H": -0.92}}, "structure": {"cell": {"a": 5.585, "b": 6.04, "c": 7.32, "alpha": 110.95, "beta": 90.16, "gamma": 117.43}, "sites": [["Ag", "1a", 0, 0, 0], ["Sc", "1b", 0, 0, 0.5], ["Cr", "2i", 0.3647, 0.7627, 0.1825], ["O", "2i", 0.1744, 0.9201, 0.2474], ["O", "2i", 0.2196, 0.4201, 0.5613], ["O", "2i", 0.2153, 0.4786, 0.2118], ["O", "2i", 0.319, 0.0367, 0.6759], ["O", "2i", 0.3883, 0.7025, 0.9539], ["H", "2i", 0.2415, 0.493, 0.459], ["H", "2i", 0.2938, 0.5633, 0.697]], "relaxed_in": "r²SCAN", "starting_structure": "a measured one from the Crystallography Open Database", "slab": {"atoms": 144, "thickness_A": 20.2, "surface_cell": {"a": 7.64, "b": 11.0, "gamma": 108.9}}}, "ground_state": {"method": "r²SCAN", "program": "dft", "energy_above_hull_meV_per_atom": 0, "magnetic_order": "none"}, "notes_on_the_results": {"notes": ["Relaxing moves H atoms by up to 1.8 Å, so the values are of a face that has rearranged, and may no longer end as it was cut."]}, "run_times": {"this_property": ["The learned potential PET-OMat, first guess at the structure, which DFT may not use (18 atoms): 10 s on 4 vCPUs (Intel Xeon).", "The learned potential PET-OMat, screening and relaxations of candidate slabs, 3 runs (at most 128 atoms): from 2.7 min (1 face) to 13 min (16 faces) on 16 vCPUs, summing to 20 min.", "r²SCAN relaxation in a fixed cell, 6 runs (cell with vacuum): from 39 s (54 atoms, 9 k-points, 15 steps) to 2.1 min (144 atoms, 6 k-points, 8 steps) on 16 vCPUs, summing to 8.0 min.", "r²SCAN single point, 11 runs: from 6 s (36 atoms, 30 k-points) to 80 s (108 atoms, 12 k-points, cell with vacuum) on 16 vCPUs, summing to 6.7 min.", "r²SCAN single point (18 atoms, 60 k-points): 11 s on 4 vCPUs (Intel Xeon).", "r²SCAN single point with band energies, 3 runs (cell with vacuum): from 2.3 min (90 atoms, 12 k-points, bands at 29 k-points) to 2.7 min (144 atoms, 6 k-points, bands at 17 k-points) on 16 vCPUs (Intel Xeon), summing to 7.5 min.", "r²SCAN single point with band energies, 2 runs (18 atoms, 48 k-points, bands at 1 k-point): 23 to 24 s each on 4 vCPUs (Intel Xeon).", "HSE06 single point with band energies (18 atoms, 48 k-points, bands at 7 k-points): 23 s on 16 vCPUs (Intel Xeon).", "HSE06 single point, 3 runs (cell with vacuum): from 1.7 min (72 atoms, 4 k-points) to 3.3 min (108 atoms, 4 k-points) on 16 vCPUs (Intel Xeon), summing to 6.8 min.", "Together these used 13 vCPU-hours.", "These runs were for 3 cuts of its faces together."]}}